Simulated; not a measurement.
{"formula": "PdPtF5", "space_group": "C2/c", "property": "phonon spectrum", "method": {"name": "harmonic phonons by finite displacements in r²SCAN", "program": "Our DFT code for the forces and phonopy 4.13 for the interpolation, with our own scripts for the force constants and sums", "known_error": "In our tests of r²SCAN, 11 of 136 crystals with a measured structure had an imaginary mode, and in 7 crystals whose lowest mode was at 20i to 73i cm⁻¹, VASP's lay within 9 cm⁻¹ of it."}, "notes": ["The force constants are from frozen waves at 6 distinct wavevectors, on a superlattice that is at least 10 Å across.", "The electrons are smeared by 0.15 eV, which weakens any anomaly that comes from the Fermi surface.", "The zone's boundary is listed only where a wave doubles the cell.", "The k-points can move a metal's low modes far: in our tests a denser mesh raised one by half in one metal, and made a large imaginary one real in another.", "The spectrum is that of this magnetic state, and weak moments that the real metal lacks could hide an instability.", "The dispersion's lines are in the reciprocal axes of the conventional cell, and run from Γ up to the wave that doubles the primitive cell. A point with * is interpolated, which is least sure for the lowest branches, and can make a real mode imaginary.", "A negative frequency is an imaginary one.", "Wavevectors q are in the reciprocal axes of the conventional cell. After ≡ comes the shortest equivalent one.", "The values leave out spin–orbit coupling.", "The remaining notes are on the crystal's structure and ground state.", "A non-collinear magnetic order, of which none was calculated, may be lower.", "Without a U, r²SCAN can turn an insulating oxide or halide with moments into a metal.", "r²SCAN can give a metal moments that are too large, or that the real one lacks, and can choose the wrong order."], "caution": "Some of these results are doubtful; see the notes after them.", "values": {"has_imaginary_modes": true, "most_imaginary_frequency_cm-1": -255, "most_imaginary_at": "q = (1, 0, 0) ≡ (0, 1, 0)", "highest_frequency_cm-1": 563, "optical_frequencies_at_gamma_cm-1": [-216, 47, 86, 101, 104, 116, 118, 126, 133, 142, 147, 163, 167, 188, 191, 194, 204, 205, 224, 231, 237, 265, 281, 301, 312, 325, 339, 347, 373, 388, 505, 509, 517, 536, 539, 548, 550, 557, 557], "frequencies_at_zone_boundary_cm-1": {"q = (1, 0, 0) ≡ (0, 1, 0)": [-255, 32, 44, 51, 55, 82, 87, 92, 93, 105, 115, 123, 142, 162, 165, 176, 198, 200, 202, 207, 208, 216, 235, 238, 271, 278, 309, 312, 323, 325, 341, 384, 385, 518, 522, 524, 534, 537, 553, 554, 556, 562], "q = (1/2, 1/2, 1/2)": [-242, 35, 59, 62, 72, 76, 88, 99, 102, 113, 120, 120, 128, 143, 165, 171, 185, 194, 203, 204, 214, 225, 232, 239, 260, 289, 306, 312, 316, 334, 340, 375, 387, 505, 518, 522, 536, 542, 544, 552, 552, 563], "q = (1, 0, 1/2) ≡ (0, 1, 1/2)": [27, 27, 73, 73, 88, 88, 94, 94, 110, 110, 120, 120, 157, 157, 180, 180, 197, 197, 209, 209, 226, 226, 278, 278, 284, 284, 313, 313, 318, 318, 381, 381, 455, 455, 523, 523, 542, 542, 546, 546, 559, 559], "q = (0, 0, 1/2)": [39, 39, 50, 50, 94, 94, 105, 105, 113, 113, 131, 131, 162, 162, 180, 180, 187, 187, 198, 198, 233, 233, 260, 260, 275, 275, 320, 320, 326, 326, 381, 381, 457, 457, 508, 508, 536, 536, 546, 546, 559, 559], "q = (1/2, 1/2, 0)": [41, 44, 62, 69, 74, 82, 86, 99, 106, 123, 135, 146, 159, 159, 165, 180, 188, 190, 202, 217, 228, 238, 262, 268, 279, 280, 310, 318, 319, 337, 382, 383, 455, 457, 509, 524, 535, 538, 550, 553, 557, 560]}, "dispersion_cm-1": {"(ζ, 0, 0)": {"ζ = 0": [-216, 0, 0, 0, 47, 86, 101, 104, 116, 118, 126, 133, 142, 147, 163, 167, 188, 191, 194, 204, 205, 224, 231, 237, 265, 281, 301, 312, 325, 339, 347, 373, 388, 505, 509, 517, 536, 539, 548, 550, 557, 557], "ζ = 1/2*": [38, 53, 54, 72, 77, 81, 85, 101, 102, 123, 131, 147, 152, 165, 176, 181, 189, 190, 192, 218, 228, 237, 266, 268, 279, 281, 308, 308, 329, 336, 379, 385, 452, 460, 514, 516, 541, 542, 548, 550, 556, 560], "ζ = 1": [-255, 32, 44, 51, 55, 82, 87, 92, 93, 105, 115, 123, 142, 162, 165, 176, 198, 200, 202, 207, 208, 216, 235, 238, 271, 278, 309, 312, 323, 325, 341, 384, 385, 518, 522, 524, 534, 537, 553, 554, 556, 562]}, "(0, ζ, 0)": {"ζ = 0": [-216, 0, 0, 0, 47, 86, 101, 104, 116, 118, 126, 133, 142, 147, 163, 167, 188, 191, 194, 204, 205, 224, 231, 237, 265, 281, 301, 312, 325, 339, 347, 373, 388, 505, 509, 517, 536, 539, 548, 550, 557, 557], "ζ = 1/2*": [-234, 24, 36, 43, 53, 74, 86, 93, 104, 120, 127, 129, 137, 162, 165, 172, 190, 190, 196, 202, 216, 221, 229, 238, 270, 281, 299, 316, 323, 332, 345, 379, 386, 511, 514, 517, 542, 542, 546, 552, 554, 561], "ζ = 1": [-255, 32, 44, 51, 55, 82, 87, 92, 93, 105, 115, 123, 142, 162, 165, 176, 198, 200, 202, 207, 208, 216, 235, 238, 271, 278, 309, 312, 323, 325, 341, 384, 385, 518, 522, 524, 534, 537, 553, 554, 556, 562]}, "(0, 0, ζ)": {"ζ = 0": [-216, 0, 0, 0, 47, 86, 101, 104, 116, 118, 126, 133, 142, 147, 163, 167, 188, 191, 194, 204, 205, 224, 231, 237, 265, 281, 301, 312, 325, 339, 347, 373, 388, 505, 509, 517, 536, 539, 548, 550, 557, 557], "ζ = 1/4*": [-59, 30, 35, 54, 56, 77, 100, 106, 109, 121, 134, 138, 148, 155, 158, 169, 186, 190, 199, 214, 224, 230, 241, 241, 267, 275, 300, 312, 333, 339, 357, 378, 386, 504, 510, 513, 535, 539, 547, 549, 558, 558], "ζ = 1/2": [39, 39, 50, 50, 94, 94, 105, 105, 113, 113, 131, 131, 162, 162, 180, 180, 187, 187, 198, 198, 233, 233, 260, 260, 275, 275, 320, 320, 326, 326, 381, 381, 457, 457, 508, 508, 536, 536, 546, 546, 559, 559]}}, "density_of_states": {"bin_width_cm-1": 40, "percent_of_modes": [2, 9, 10, 9, 12, 10, 6, 7, 5, 5, 0, 0, 6, 14, 2], "percent_imaginary": 1.4}, "mean_frequency_cm-1": null, "zero_point_energy_meV_per_atom": null, "vibrational_entropy_J_per_K_mol_atoms": null, "isochoric_heat_capacity_J_per_K_mol_atoms": null}, "structure": {"cell": {"a": 7.783, "b": 11.347, "c": 5.342, "beta": 109.68}, "sites": [["Pd", "4c", 0.25, 0.25, 0], ["Pt", "4e", 0, 0.0238, 0.25], ["F", "4e", 0, 0.7034, 0.25], ["F", "8f", 0.1803, 0.1486, 0.3019], ["F", "8f", 0.2052, 0.0871, 0.8084]], "relaxed_in": "r²SCAN", "starting_structure": "a calculated one from the Alexandria database"}, "ground_state": {"method": "r²SCAN", "program": "our DFT code", "energy_above_hull_meV_per_atom": 107, "magnetic_order": "antiferromagnetic"}, "notes_on_the_results": {"notes": ["The imaginary modes weren't calculated again with more k-points, although too few can make one where the bands are steep.", "There are imaginary modes at 3 of the 6 wavevectors that were calculated. The lowest calculated mode is 255i cm⁻¹ at the zone-boundary point q = (1, 0, 0) ≡ (0, 1, 0). It has 100% of its kinetic energy on F. F moves furthest. So in r²SCAN the crystal would distort at 0 K, but that functional can invent such a mode in a magnetic metal. In our test it gave a stable ferromagnet (hcp Co) a mode of about 250i cm⁻¹ in two codes, where PBEsol has a real one at 266 cm⁻¹.", "The sums over the modes don't count as values, since they need every mode to be real. With every imaginary mode, which is 1.4% of all, taken as a real one of the same size, the sums over the zone give a mean frequency of 268 cm⁻¹, a zero-point energy of 49.8 meV per atom, and at 298 K an entropy of 26.7 and a heat capacity of 21.1 J/(K·mol of atoms). The lowest gap in the spectrum runs from 525 to 534 cm⁻¹.", "It's calculated as a metal, without LO–TO splitting, so if the real crystal has a gap, the top of each band of modes may be too low.", "The forces are those of its calculated antiferromagnetic order at 0 K."]}, "run_times": {"this_property": ["Our DFT code, r²SCAN single point, 108 runs (spin-polarised): from 42 s (28 atoms, 96 k-points) to 6.2 min (56 atoms, 48 k-points) on 16 vCPUs, summing to 4.8 h.", "phonopy, phonon spectrum and thermal properties from given force constants (14 atoms): 2 s on 4 vCPUs (Intel Xeon).", "phonopy, phonon density of states from given force constants (14 atoms): 2 s on 4 vCPUs (Intel Xeon).", "phonopy, phonon dispersion from given force constants (14 atoms): 2 s on 4 vCPUs (Intel Xeon).", "Together these used 76 vCPU-hours."]}}